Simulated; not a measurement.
{"formula": "Au2GaSn8", "space_group": "C2/m", "property": "Bader charges", "method": {"name": "r²SCAN, with Bader's analysis of the density", "program": "our DFT code", "known_error": "In our tests on over 100 crystals, our DFT code's and VASP's mean charges of an element differed by 0.01 e in the median, and by about 0.3 e at most, in perchlorates, where our DFT code's match a calculation with all the electrons."}, "notes": ["Sites are numbered by element in the order of the structure's list, and are given only where an element's atoms differ by 0.05 e or more.", "A Bader charge is not an oxidation state: in a salt it's usually smaller, and in an alloy it also counts how the atoms share the space.", "Our own script averages the atoms' charges, and gives any maximum of the density on a bond between two like atoms of a non-metal or metalloid to those atoms.", "Electrons between the atoms, as in an electride, count as an atom's unless the density has a maximum there.", "The values leave out spin–orbit coupling.", "The remaining notes are on the crystal's structure and ground state.", "r²SCAN puts grey tin, the reference for Sn, about 0.1 eV per atom too far below white tin, the metal (against the real difference in Mehl et al., arXiv:2010.07168). So a metal's formation energy can be about 0.1 eV too high for each Sn atom, as our fit to measured intermetallics also finds, with a wide scatter. That changes its energy above the hull only where elemental Sn is a competing phase."], "caution": "The crystal's structure or ground state is in some doubt; see the notes after the results.", "structure": {"cell": {"a": 17.226, "b": 4.311, "c": 7.852, "beta": 80.41}, "sites": [["Au", "4i", 0.2868, 0, 0.2361], ["Ga", "2a", 0, 0, 0], ["Sn", "4i", 0.0693, 0, 0.3489], ["Sn", "4i", 0.1752, 0, 0.9888], ["Sn", "4i", 0.3074, 0, 0.5857], ["Sn", "4i", 0.4515, 0, 0.227]], "relaxed_in": "r²SCAN", "starting_structure": "a calculated one from the Alexandria database"}, "values": {"mean_charges_e": {"Au": -0.95, "Ga": -0.16, "Sn": 0.26}, "charges_of_unlike_sites_e": {"Sn1": 0.06, "Sn2": 0.43, "Sn3": 0.34, "Sn4": 0.2}, "mean_basin_volumes_Å3": {"Au": 25.9, "Ga": 20.3, "Sn": 26.9}}, "ground_state": {"method": "r²SCAN", "program": "our DFT code", "energy_above_hull_meV_per_atom": 126, "magnetic_order": "none"}, "notes_on_the_results": {"notes": ["The remaining notes are on the crystal's structure and ground state.", "The crystal's relaxation moved far from the starting structure."]}, "run_times": {"this_property": ["Our DFT code, r²SCAN single point with Bader charges (11 atoms, 360 k-points): 31 s on 16 vCPUs (Intel Xeon)."]}}